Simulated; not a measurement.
{"formula": "NbWMo2", "space_group": "P4/mmm", "property": "plasma frequency and Fermi velocity", "method": {"name": "r²SCAN", "program": "The DFT code and BoltzTraP2 26.3.1", "known_error": "In our tests on 28 metals, its plasma frequencies missed the measured ones by 13% in the median and were mostly too high, most of all in the magnets Fe and FeSn, at 1.7 and 2.6 times the measured."}, "notes": ["BoltzTraP2 interpolated the bands from 1800 irreducible k-points. The sums over the Fermi surface are at 300 K, without spin–orbit coupling. The plasma frequency is Drude's, unscreened. All electrons are taken to have one mean free path λ, which isn't calculated. Correlations that make electrons heavier are left out."], "values": {"plasma_frequency_eV": 7.45, "rms_fermi_velocity_1e5_m_per_s": 8.72, "resistivity_times_mean_free_path_1e-16_ohm_m2": 8.09, "lowest_plasma_frequency_eV": 7.38, "highest_plasma_frequency_eV": 7.6, "resistivity_times_mean_free_path_along_best_axis_1e-16_ohm_m2": 7.79, "resistivity_times_mean_free_path_along_worst_axis_1e-16_ohm_m2": 8.25}, "structure": {"cell": {"a": 3.186, "c": 6.387}, "sites": [["Nb", "1a", 0, 0, 0], ["W", "1b", 0, 0, 0.5], ["Mo", "2h", 0.5, 0.5, 0.255]], "relaxed_in": "r²SCAN", "starting_structure": "a calculated one from the Open Quantum Materials Database"}, "ground_state": {"method": "r²SCAN", "program": "dft", "energy_above_hull_meV_per_atom": 16, "magnetic_order": "none"}, "notes_on_the_results": {"notes": ["The plasma frequency is 7.38 eV in the ab plane and 7.60 along c, with a root mean square of 7.45. On their own k-mesh, these sums have 0.45 states per eV and atom at the Fermi level.", "The resistivity times λ is 8.25 × 10⁻¹⁶ Ω m² in the ab plane and 7.79 along c, with a harmonic mean of 8.09.", "The remaining notes are on the crystal's structure and ground state.", "The crystal lies 16 meV per atom above another structure of this formula, one from OQMD in space group Fm-3m."]}, "run_times": {"this_property": ["r²SCAN single point with band energies, 6 runs (4 atoms, 648 k-points): from 11 s (bands at 108 k-points) to 16 s (bands at 671 k-points) on 4 vCPUs (Intel Xeon), summing to 83 s.", "r²SCAN single point with band energies (4 atoms, 648 k-points, bands at 1,800 k-points): 13 s on 16 vCPUs (Intel Xeon).", "BoltzTraP2, band interpolation and Boltzmann transport, 4 runs (4 atoms, 6 bands): from 11 s (288 irreducible k-points) to 41 s (1,800 irreducible k-points) on 4 vCPUs, summing to 85 s.", "Together these used 15 vCPU-minutes."]}}